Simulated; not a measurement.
{"formula": "GaSeI", "space_group": "Pca2_1", "property": "effective masses", "method": {"name": "r²SCAN+rVV10 without spin–orbit coupling or phonons, as the bare bands' conductivity masses, averaged over each edge's carriers at 300 K", "program": "The DFT code and BoltzTraP2 26.3.1", "known_error": "In our tests against HSE06 with spin–orbit coupling, r²SCAN's mean masses were 8% off for the electrons of 12 semiconductors and 13% off for the holes of nine, which were mostly too light."}, "notes": ["The layers lie in the ac plane.", "A carrier's mass is the harmonic mean over directions.", "The distance to the next band is the least at one k-point, among the states within 0.1 eV of the edge.", "Spin–orbit coupling on its heavy atoms can change the masses markedly.", "The remaining notes are on the crystal's structure and ground state.", "The gap in r²SCAN+rVV10 is typically 20 to 30% too narrow, by our tests.", "With spin–orbit coupling a gap in r²SCAN+rVV10 is usually too narrow, so it needn't be nearer the real one than the gap without."], "structure": {"cell": {"a": 6.697, "b": 8.971, "c": 6.379}, "sites": [["Ga", "4a", 0.0895, 0.1119, 0], ["Se", "4a", 0.0621, 0.1196, 0.3848], ["I", "4a", 0.0455, 0.644, 0.375]], "relaxed_in": "r²SCAN+rVV10", "starting_structure": "a calculated one, made by putting other elements into a structure from the Materials Project or the Crystallography Open Database and relaxing it with the learned potential PET-OMat"}, "values": {"electron_mass_mₑ": 0.46, "electron_masses_by_direction_mₑ": {"along c": 0.33, "along b": 0.56, "along a": 0.59}, "electron_mass_within_layers_mₑ": 0.42, "electron_density_of_states_mass_mₑ": 0.44, "effective_density_of_conduction_states_at_300_K_per_cm3": 7.3e+18, "conduction_bottom_at": "Γ", "distance_to_the_next_conduction_band_eV": 0.27, "hole_mass_mₑ": 1.4, "hole_masses_by_direction_mₑ": {"along c": 0.61, "along a": 2.7, "along b": 5.5}, "hole_mass_within_layers_mₑ": 1.0, "hole_density_of_states_mass_mₑ": 2.0, "effective_density_of_valence_states_at_300_K_per_cm3": 6.9e+19, "valence_top_at": "Γ", "distance_to_the_next_valence_band_eV": 0.02}, "ground_state": {"method": "r²SCAN+rVV10", "program": "dft", "energy_above_hull_meV_per_atom": 0, "magnetic_order": "none"}, "run_times": {"this_property": ["r²SCAN+rVV10 single point with band energies, 6 runs (12 atoms, 24 k-points): from 19 s (bands at 36 k-points) to 61 s (bands at 320 k-points) on 16 vCPUs, summing to 3.5 min.", "BoltzTraP2, band interpolation and Boltzmann transport (12 atoms, 8 bands, 577 irreducible k-points): 16 s on 4 vCPUs (AMD EPYC).", "Together these used 57 vCPU-minutes."]}}